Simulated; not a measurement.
{"formula": "Mg2CdZn2Se5", "space_group": "Imm2", "property": "surface energy and band edges", "of": {"face": "(0 1 0)", "terminations": ["CdSe, with ZnSe at 2.09 Å beneath it as cut", "ZnSe, with MgSe at 2.00 Å beneath it as cut"]}, "method": {"name": "r²SCAN+rVV10 on a slab, with HSE06 for the band edges that are marked so", "program": "dft", "known_error": "In our tests on ten faces, ionisation energies were on average 0.4 eV off in HSE06 and 0.8 in r²SCAN, and up to 1.1 and 1.7 too low (MgO), and seven faces' affinities 0.3 and 0.4 eV off on average, and up to 0.9 and 1.2; the surface energy is untested."}, "notes": ["The band edges are the crystal's own, and leave out the face's states in the gap, which either side may hold.", "The cut breaks 4.1 Cd–Se (2.63 Å) and 4.1 Zn–Se (2.44 Å) bonds per nm², for the two new faces together.", "The slab's two sides differ, so its energy and stress are their means, and any pair of numbers is in the order of the terminations.", "The slab is bare and stoichiometric. A learned potential (PET-OMat) chose its cut and starting positions, from which r²SCAN+rVV10 relaxed it, with its middle held. A reconstruction may have been missed.", "The remaining notes are on the crystal's structure and ground state.", "The gap in r²SCAN+rVV10 is typically 20 to 30% too narrow, by our tests."], "structure": {"cell": {"a": 4.116, "b": 20.595, "c": 5.891}, "sites": [["Mg", "4d", 0, 0.2003, 0], ["Cd", "2a", 0, 0, 0.0048], ["Zn", "4d", 0, 0.4004, 0.0013], ["Se", "2b", 0, 0.5, 0.2265], ["Se", "4d", 0, 0.1029, 0.2705], ["Se", "4d", 0, 0.3035, 0.2442]], "relaxed_in": "r²SCAN+rVV10", "starting_structure": "a calculated one, made by putting other elements into a structure from the Materials Project or the Crystallography Open Database and relaxing it with the learned potential PET-OMat", "slab": {"atoms": 30, "thickness_A": 30.9, "surface_cell": {"a": 4.12, "b": 5.89, "gamma": 90.0}}}, "values": {"mean_surface_energy_J_per_m2": 0.52, "ionisation_energy_eV": [6.04, 6.21], "electron_affinity_eV": [4.09, 4.26], "ionisation_energy_hse06_eV": [6.35, 6.52], "electron_affinity_hse06_eV": [3.9, 4.07], "filled_surface_states_above_valence_top_eV": 0.18, "mean_tensile_surface_stress_averaged_over_directions_N_per_m": 0.3, "outer_atoms_move_out_from_slab_middle_A": [{"Se": 0.19, "Cd": -0.5}, {"Se": 0.19, "Zn": -0.51}]}, "ground_state": {"method": "r²SCAN+rVV10", "program": "dft", "energy_above_hull_meV_per_atom": 21, "magnetic_order": "none"}, "notes_on_the_results": {"notes": ["Another cut of this face gives 0.58 J/m², as the mean of its two sides."]}, "run_times": {"this_property": ["The learned potential PET-OMat, first guess at the structure, which DFT may not use (10 atoms): 7 s on 4 vCPUs (Intel Xeon).", "The learned potential PET-OMat, screening and relaxations of candidate slabs, 3 runs (at most 128 atoms): from 40 s (1 face) to 5.3 min (14 faces) on 16 vCPUs (AMD EPYC), summing to 6.7 min.", "r²SCAN+rVV10 single point, 9 runs (cell with vacuum): from 15 s (50 atoms, 2 k-points) to 54 s (80 atoms, 4 k-points) on 16 vCPUs (AMD EPYC), summing to 4.4 min.", "r²SCAN+rVV10 single point, 3 runs (20 atoms, cell with vacuum): from 23 s (9 k-points) to 37 s (20 k-points) on 4 vCPUs (AMD EPYC), summing to 86 s.", "r²SCAN+rVV10 single point, 4 runs: from 8 s (10 atoms, 48 k-points) to 56 s (10 atoms, 60 k-points) on 4 vCPUs, summing to 1.9 min.", "r²SCAN+rVV10 single point, 2 runs (50 atoms, 4 k-points, cell with vacuum): 21 to 30 s each on 16 vCPUs (AMD EPYC).", "r²SCAN+rVV10 relaxation in a fixed cell (20 atoms, 12 k-points, cell with vacuum, 4 steps): 42 s on 16 vCPUs (Intel Xeon).", "r²SCAN+rVV10 relaxation in a fixed cell, 2 runs (50 atoms, cell with vacuum, 4 steps): 5 s (3 k-points) and 5 s (4 k-points) on one H100 GPU.", "r²SCAN+rVV10 relaxation in a fixed cell, 5 runs (cell with vacuum): from 17 s (20 atoms, 12 k-points, 4 steps) to 96 s (80 atoms, 4 k-points, 4 steps) on 16 vCPUs (AMD EPYC), summing to 3.5 min.", "r²SCAN+rVV10 single point with band energies, 4 runs (cell with vacuum): from 63 s (30 atoms, 20 k-points, bands at 33 k-points) to 3.1 min (80 atoms, 4 k-points, bands at 13 k-points) on 16 vCPUs (AMD EPYC), summing to 8.2 min.", "r²SCAN+rVV10 single point with band energies, 2 runs (10 atoms, bands at 1 k-point): 8 s (25 k-points) and 11 s (48 k-points) on 4 vCPUs (AMD EPYC).", "HSE06 single point (10 atoms, 48 k-points): 19 s on 16 vCPUs (AMD EPYC).", "HSE06 single point, 4 runs (cell with vacuum): from 35 s (20 atoms, 9 k-points) to 2.5 min (50 atoms, 3 k-points) on 16 vCPUs (AMD EPYC), summing to 5.3 min.", "Together these used 8.3 vCPU-hours and 10 s of an H100.", "These runs were for 4 cuts of its faces together."]}}